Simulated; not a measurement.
{"material": "amorphous Ge₄₁As₂₁Se₃₈", "family": "selector and phase-change alloys", "design": {"base": "Ge", "second": "Se", "second_percent": 38, "third": "As", "third_percent": 21, "fourth": null, "fourth_percent": 0}, "nominal_atomic_percent": {"As": 21.0, "Ge": 41.0, "Se": 38.0}, "method": "One cell of this glass, which learned potentials quenched from the melt and DFT then relaxed. One cell's values scatter about the glass's. The melts were cooled under a load, which was chosen to bring six trial glasses near their measured densities. So fast a quench leaves more disorder than a real glass has, and the composition may really crystallise or unmix. VASP then calculated the cells in r²SCAN+rVV10 at one k-point, without spin. A cell counts as relaxed if no force is over 0.15 eV/Å. A learned potential proposes how the ions follow a strain or a field, and directions in which it slides are pinned. That can leave one cell's modulus a fifth too high. The moduli are Voigt's averages, an upper bound. Neighbours are counted within 0.4 Å of the sum of their covalent radii but not across four-membered rings, and their means are over the atoms. The mean bond length averages each kind of bond's median. The formation energy is from the elements' crystals and molecules, whose runs had their own cutoff and k-meshes, with no correction. The electrons' responses are plain r²SCAN's. The spectrum is of independent electrons on a finer mesh, with the empty bands raised by HSE06's shift. Tauc's line is fitted where α is 100,000 to 400,000 per cm. The index is at 1550 nm, from that spectrum alone. The index leaves out the defects' absorption, below the Tauc gap or under 0.25 eV in r²SCAN. A nearly gapless cell's index can be a fifth from the others'.", "check_against_measurements": {"summary": "Against measurements on chalcogenide films and glasses, this method's mean error, and its root-mean-square error in a change, were: density 3% low and 4% (32 cases, and 1 with no value); Young's modulus 14% low and 20% (32 cases); index 7% high and 11% (18 cases); dielectric constant κ 4% high and 24% (8 cases, and 2 with no value); Tauc gap 22% low and 29% (27 cases). Over amorphous materials of all sorts, they were 1% high and 2% for 50 bond lengths, and 1% high and 13% for 53 coordination numbers. Between like materials the Tauc gap did no better than predicting no change. There were too few cases to judge dielectric constant κ. No formation energy or thermal conductivity was compared.", "properties": {"density": {"bar": "met", "least_change_taken_as_resolved": "10%"}, "Young's modulus": {"bar": "missed, with an error in a change of 20%, against a bar of 13% and 44% for predicting no change", "least_change_taken_as_resolved": "22%"}, "refractive index": {"bar": "missed, with an error in a change of 11%, against a bar of 3.5% and 22% for predicting no change", "least_change_taken_as_resolved": "13%"}, "mean bond length": {"bar": "missed, with an error in a change of 2.7% among films, against a bar of 2% and 22% for predicting no change", "least_change_taken_as_resolved": "4%"}, "mean coordination number": {"bar": "missed, with an error in a change of 13% (15% among films), against a bar of 10% and 69% for predicting no change", "least_change_taken_as_resolved": "17%"}}, "failed": {"Tauc gap, between like materials": "an error in a change of 29%, against a bar of 9% and 24% for predicting no change"}}, "atoms_in_the_cell": {"As": 22, "Ge": 42, "Se": 39}, "density_g_per_cm3": 4.691, "youngs_modulus_gpa": 28.51, "mean_coordination": 3.029, "mean_bond_length_angstrom": 2.466, "formation_energy_ev_per_atom": -0.055, "refractive_index": 3.471, "tauc_gap_ev": 0.948, "bulk_modulus_gpa": 20.403, "shear_modulus_gpa": 11.25, "hse06_gap_between_levels_at_gamma_ev": 1.219, "failures": ["It gave no response to a field. Its Born charges missed their sum rule by over 0.1 e an atom, as a stalled run's can, and it is left out."], "structure_from_the_learned_potential": {"cubic_cell_side_angstrom": 13.963, "positions_angstrom": {"As": [[13.65, 5.434, 8.226], [11.037, 4.897, 4.862], [12.515, 9.587, 0.898], [12.824, 0.339, 11.609], [12.364, 0.063, 4.211], [11.789, 8.696, 11.416], [11.138, 6.327, 11.187], [13.509, 3.575, 9.962], [5.78, 5.168, 13.774], [12.503, 3.582, 6.372], [10.715, 1.661, 11.392], [1.809, 12.597, 12.706], [4.18, 7.292, 10.498], [9.907, 3.273, 3.402], [6.158, 2.272, 4.73], [3.121, 7.026, 6.343], [13.841, 8.862, 12.825], [6.134, 4.77, 4.257], [9.547, 1.379, 7.105], [10.505, 11.916, 9.107], [11.785, 12.179, 12.381], [13.097, 4.99, 11.945]], "Ge": [[5.084, 3.914, 8.014], [1.38, 11.845, 1.107], [3.798, 5.999, 0.999], [9.07, 13.586, 10.263], [11.863, 1.225, 6.308], [4.121, 4.827, 11.53], [5.038, 11.531, 13.481], [11.388, 3.421, 13.019], [12.624, 13.175, 9.39], [8.24, 9.69, 10.174], [0.876, 13.82, 4.093], [8.577, 10.414, 12.588], [9.847, 11.866, 4.937], [12.089, 11.149, 3.934], [10.018, 6.748, 0.397], [3.122, 10.532, 12.024], [6.333, 7.981, 1.218], [2.089, 5.36, 4.848], [9.359, 12.898, 7.115], [7.769, 4.459, 1.672], [0.638, 3.39, 5.111], [5.207, 5.76, 6.362], [6.329, 6.626, 9.691], [6.873, 12.675, 9.623], [13.365, 8.567, 6.217], [10.509, 9.07, 13.479], [8.621, 1.597, 4.805], [6.333, 13.62, 12.834], [3.87, 4.818, 3.197], [12.724, 5.511, 3.146], [2.827, 6.33, 8.737], [3.85, 11.91, 6.614], [8.644, 6.15, 5.961], [3.768, 9.677, 2.609], [9.891, 8.319, 5.862], [0.011, 11.166, 11.988], [2.736, 11.428, 9.588], [11.416, 6.375, 8.743], [1.638, 11.759, 5.329], [11.873, 1.96, 2.782], [5.03, 2.854, 0.206], [1.71, 2.882, 0.131]], "Se": [[4.062, 11.925, 1.775], [6.877, 1.395, 0.472], [2.833, 3.888, 8.82], [1.77, 9.806, 3.897], [5.637, 8.609, 3.543], [3.501, 1.899, 12.671], [6.956, 12.558, 7.266], [12.31, 6.188, 0.926], [7.949, 7.424, 11.172], [9.573, 5.138, 7.938], [8.643, 6.76, 2.359], [2.058, 1.559, 5.365], [0.691, 6.817, 3.58], [11.687, 8.484, 4.278], [0.769, 7.085, 9.642], [9.219, 4.582, 13.396], [11.727, 1.498, 0.491], [0.128, 11.162, 9.564], [6.692, 7.377, 7.331], [5.508, 0.363, 10.705], [7.027, 10.407, 0.505], [3.435, 8.393, 0.598], [5.933, 10.617, 10.367], [5.716, 1.853, 7.085], [13.672, 0.477, 7.685], [8.685, 13.492, 3.529], [1.183, 0.234, 1.792], [11.306, 8.675, 7.918], [3.073, 13.449, 8.41], [13.33, 11.134, 6.171], [8.366, 9.999, 5.248], [13.887, 3.374, 2.75], [3.519, 2.671, 2.145], [6.528, 4.232, 9.892], [8.739, 12.914, 12.679], [12.26, 12.001, 0.761], [11.256, 2.899, 9.463], [3.087, 9.875, 7.826], [2.032, 5.351, 13.523]]}}, "structure_relaxed_by_dft": {"cubic_cell_side_angstrom": 14.017, "positions_angstrom": {"As": [[13.641, 5.321, 8.198], [10.869, 4.727, 4.592], [12.59, 9.609, 0.862], [12.661, 0.318, 11.572], [12.375, 0.11, 4.179], [11.736, 8.755, 11.476], [11.196, 6.388, 11.157], [13.492, 3.585, 10.019], [5.729, 5.186, 13.681], [12.342, 3.662, 6.283], [10.542, 1.697, 11.461], [1.711, 12.738, 12.782], [4.025, 7.272, 10.637], [9.778, 2.984, 3.327], [6.113, 2.184, 4.828], [3.3, 7.049, 6.334], [13.843, 8.929, 12.799], [6.276, 4.691, 4.374], [9.534, 1.244, 7.055], [10.482, 11.794, 9.085], [11.801, 12.192, 12.419], [13.166, 5.125, 11.948]], "Ge": [[5.102, 3.897, 8.081], [1.28, 11.897, 1.114], [3.823, 5.974, 1.06], [9.162, 13.564, 10.256], [11.862, 1.262, 6.278], [3.924, 4.861, 11.726], [5.046, 11.714, 13.556], [11.488, 3.464, 12.994], [12.528, 13.173, 9.356], [8.274, 9.597, 10.272], [0.823, 13.983, 4.159], [8.602, 10.436, 12.667], [9.853, 11.762, 4.943], [12.153, 11.247, 3.919], [10.174, 6.799, 0.596], [3.129, 10.727, 12.154], [6.298, 8.092, 1.133], [2.152, 5.486, 4.799], [9.382, 12.817, 7.116], [7.976, 4.383, 1.738], [0.497, 3.604, 5.044], [5.374, 5.769, 6.485], [6.217, 6.658, 9.867], [6.952, 12.707, 9.655], [13.546, 8.612, 6.103], [10.503, 9.061, 13.596], [8.543, 1.349, 4.776], [6.402, 13.748, 12.885], [3.999, 4.788, 3.286], [12.95, 6.138, 3.424], [2.822, 6.342, 8.718], [3.828, 11.943, 6.644], [8.932, 5.843, 5.809], [3.78, 9.715, 2.646], [10.053, 8.114, 5.75], [14.002, 11.253, 12.003], [2.81, 11.545, 9.678], [11.49, 6.354, 8.714], [1.647, 11.892, 5.336], [11.99, 2.046, 2.736], [5.068, 2.865, 0.15], [1.737, 2.78, 0.284]], "Se": [[4.059, 11.963, 1.838], [7.014, 1.501, 0.406], [2.794, 3.877, 8.687], [1.79, 9.849, 3.98], [5.661, 8.631, 3.526], [3.503, 1.764, 12.799], [6.976, 12.508, 7.271], [12.473, 6.371, 1.01], [7.742, 7.473, 11.475], [9.476, 5.33, 8.096], [8.712, 6.687, 2.483], [1.889, 1.716, 5.455], [1.302, 6.823, 3.023], [11.832, 8.626, 4.151], [0.705, 7.122, 9.473], [9.39, 4.719, 13.532], [11.945, 1.572, 0.461], [0.13, 11.249, 9.6], [6.618, 7.485, 7.612], [5.628, 0.414, 10.719], [7.004, 10.536, 0.507], [3.607, 8.405, 0.581], [6.035, 10.68, 10.535], [5.823, 1.825, 7.2], [13.628, 0.494, 7.716], [8.529, 13.271, 3.561], [1.216, 0.226, 1.843], [11.477, 8.607, 7.765], [3.181, 13.53, 8.44], [13.393, 11.179, 6.164], [8.475, 9.801, 5.324], [13.854, 3.603, 2.723], [3.627, 2.661, 2.175], [6.471, 4.257, 10.011], [8.769, 12.94, 12.712], [12.326, 12.068, 0.751], [11.173, 2.953, 9.548], [3.081, 9.957, 7.937], [2.015, 5.333, 13.671]]}}, "run_times": ["melt and quench on a learned NEP in LAMMPS, and an anneal on PET-MAD-S 1.6, 6 runs (97 to 103 atoms): 974 to 1,254 s each on 4 vCPUs (AMD EPYC).", "r²SCAN+rVV10 relaxation in VASP, 6 runs (97 to 103 atoms): 666 to 1,485 s each on 16 vCPUs (AMD EPYC).", "r²SCAN response to a field in VASP, 3 runs (97 to 103 atoms): 2,319 to 3,628 s each on 16 vCPUs (AMD EPYC, Intel Xeon).", "r²SCAN+rVV10 force constants in VASP, 2 runs (97 to 103 atoms): 495 to 679 s each on 16 vCPUs (AMD EPYC, Intel Xeon).", "r²SCAN+rVV10 elastic constants in VASP, 6 runs (97 to 103 atoms): 626 to 1,518 s each on 16 vCPUs (AMD EPYC, Intel Xeon).", "HSE06 levels in VASP, 4 runs (97 to 103 atoms): 107 to 231 s each on 16 vCPUs (AMD EPYC, Intel Xeon).", "r²SCAN optical spectrum in VASP, 4 runs (97 to 103 atoms): 375 to 589 s each on 16 vCPUs (AMD EPYC).", "r²SCAN response to a field in VASP, with no result: 111 s on 16 vCPUs (AMD EPYC)."]}